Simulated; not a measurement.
{"formula": "BaBi5", "space_group": "Cmmm", "property": "electric field gradients and quadrupole couplings", "method": {"name": "r²SCAN+rVV10", "program": "dft", "known_error": "In our tests on 74 crystals, 83 quadrupole couplings of various elements lay typically 10% from the measured ones, and within 25% four times in five, though small ones can be far off."}, "notes": ["The gradients are for atoms at rest. Vzz is the tensor's principal value of largest size. A coupling is the size of eQVzz/h, for the isotope's tabulated quadrupole moment Q (Stone, IAEA, INDC(NDS)-0833, 2021, and for Bi arXiv:2503.19488). A site's number counts its element's sites in the structure's order. The gradients are calculated with harder PAW data than usual, which can change the gradients at elements other than Bi by about a tenth.", "Spin–orbit coupling is left out, which can move the gradients at and beside Bi. In our tests it moved some heavy elements' by next to nothing, and Bi's in Bi₂Se₃ by over half."], "caution": "Some of these results are doubtful; see the notes after them.", "structure": {"cell": {"a": 5.601, "b": 16.189, "c": 4.446}, "sites": [["Ba", "2a", 0, 0, 0], ["Bi", "2c", 0.5, 0, 0.5], ["Bi", "4i", 0, 0.3486, 0], ["Bi", "4j", 0, 0.1985, 0.5]], "relaxed_in": "r²SCAN+rVV10", "starting_structure": "a calculated one from the Alexandria database"}, "values": {"sites": {"Ba": {"Vzz_1e21_V_per_m2": -4.12, "asymmetry": 0.89, "isotope": "137Ba", "quadrupole_coupling_size_MHz": 23.5, "highest_NQR_line_MHz": 13.2}, "Bi1": {"Vzz_1e21_V_per_m2": -88.5, "asymmetry": 0.54, "Vzz_axis": "along a", "isotope": "209Bi", "quadrupole_coupling_size_MHz": 903, "highest_NQR_line_MHz": 147}, "Bi2": {"Vzz_1e21_V_per_m2": -47.0, "asymmetry": 0.53, "Vzz_axis": "along a", "isotope": "209Bi", "quadrupole_coupling_size_MHz": 479, "highest_NQR_line_MHz": 78.0}, "Bi3": {"Vzz_1e21_V_per_m2": 30.3, "asymmetry": 0.94, "Vzz_axis": "along a", "isotope": "209Bi", "quadrupole_coupling_size_MHz": 310, "highest_NQR_line_MHz": 47.7}}}, "ground_state": {"method": "r²SCAN+rVV10", "program": "dft", "energy_above_hull_meV_per_atom": 104, "magnetic_order": "none"}, "notes_on_the_results": {"notes": ["By Löwdin's projections, Bi1's p orbital along the axis of Vzz holds 1.39 electrons, and the two across it 1.00 each on average; Bi2's p orbital along the axis of Vzz holds 1.19 electrons, and the two across it 0.96 each on average; Bi3's p orbital along the axis of Vzz holds 0.92 electrons, and the two across it 1.06 each on average. These counts move charge from anions to cations, so they compare only between sites with like neighbours, and to about 0.03 electron. In our tests such counts followed large changes of a gradient, but not always those of about 10%.", "At Ba, a coarser mesh of k-points may change the gradient by up to a quarter, or by 0.04 × 10²¹ V/m² where it is small.", "Where the asymmetry is near 1, Vzz's sign and axis say little.", "The remaining notes are on the crystal's structure and ground state.", "Another structure of this formula, one from Alexandria in space group Immm, lies 46 meV per atom below the crystal."]}, "run_times": {"this_property": ["r²SCAN+rVV10 single point with electric field gradients, 2 runs (6 atoms, 800 eV cutoff): 57 s (972 k-points) and 72 s (1,944 k-points) on 16 vCPUs (Intel Xeon).", "r²SCAN+rVV10 single point (6 atoms, 432 k-points): 38 s on 4 vCPUs (Intel Xeon).", "Together these used 37 vCPU-minutes."]}}